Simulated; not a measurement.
{"formula": "Sc3PS2", "space_group": "Immm", "property": "electric field gradients and quadrupole couplings", "method": {"name": "r²SCAN", "program": "dft", "known_error": "In our tests on 74 crystals, 83 quadrupole couplings of various elements lay typically 10% from the measured ones, and within 25% four times in five, though small ones can be far off."}, "notes": ["The gradients are for atoms at rest. Vzz is the tensor's principal value of largest size. A coupling is the size of eQVzz/h, for the isotope's tabulated quadrupole moment Q (Stone, IAEA, INDC(NDS)-0833, 2021). A site's number counts its element's sites in the structure's order."], "caution": "Some of these results are doubtful; see the notes after them.", "structure": {"cell": {"a": 3.712, "b": 5.234, "c": 11.173}, "sites": [["Sc", "2a", 0, 0, 0], ["Sc", "4i", 0, 0, 0.3401], ["P", "2d", 0.5, 0, 0.5], ["S", "4j", 0.5, 0, 0.1682]], "relaxed_in": "r²SCAN", "starting_structure": "a calculated one from the Alexandria database"}, "values": {"sites": {"Sc1": {"Vzz_1e21_V_per_m2": -3.25, "asymmetry": 0.02, "Vzz_axis": "along b (towards a neighbouring P)", "isotope": "45Sc", "quadrupole_coupling_size_MHz": 17.3, "highest_NQR_line_MHz": 3.7}, "Sc2": {"Vzz_1e21_V_per_m2": 1.33, "asymmetry": 0.19, "Vzz_axis": "along b (towards a neighbouring S)", "isotope": "45Sc", "quadrupole_coupling_size_MHz": 7.09, "highest_NQR_line_MHz": 1.51}, "P": {"Vzz_1e21_V_per_m2": 0.79, "asymmetry": 0.31}, "S": {"Vzz_1e21_V_per_m2": -0.66, "asymmetry": 0.04, "isotope": "33S", "quadrupole_coupling_size_MHz": 1.11, "highest_NQR_line_MHz": 0.556}}}, "ground_state": {"method": "r²SCAN", "program": "dft", "energy_above_hull_meV_per_atom": 0, "magnetic_order": "none"}, "notes_on_the_results": {"notes": ["At P and S, a coarser mesh of k-points may change the gradient by up to a quarter, or by 0.04 × 10²¹ V/m² where it is small."]}, "run_times": {"this_property": ["r²SCAN single point with electric field gradients (6 atoms, 3,888 k-points): 13 s on 16 vCPUs (AMD EPYC).", "r²SCAN single point with electric field gradients (6 atoms, 1,728 k-points): 15 s on 4 vCPUs (AMD EPYC).", "Together these used 4.5 vCPU-minutes."]}}